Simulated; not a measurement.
{"formula": "Rh8SnGe2", "space_group": "Immm", "property": "relaxed structure and formation energy", "method": {"name": "r²SCAN", "program": "dft", "known_error": "On alloys and other crystals with few anions or none in our tests, it missed measured formation enthalpies by 0.05 eV per atom and volumes by 1.5% on average. Its competing phases and elements may have used any of our builds. Put on one zero, their energies agreed within 0.13 meV per atom in nine of ten, but about one magnetic run in fifty ended in another state."}, "notes": ["A learned potential took the relaxation's first steps, and DFT finished it. No distortion of lower symmetry was looked for, except any that an order of spins or orbitals brings, so the crystal may be unstable against one.", "The values with spin–orbit coupling rest on a further run, with no atom moved. All the others leave it out.", "The hull is built from a list of measured and predicted phases of these elements, in the same method. Most of those were relaxed by a learned potential and then loosely by DFT, which in a few left the potential's cell as it was.", "In our tests the cohesive energies of 22 transition metals missed by 0.4 eV per atom on average, and a compound carries its elements' errors in proportion.", "The states at the Fermi level are averaged over about 0.1 eV.", "A label such as Rh1 counts that element's sites, in the structure's order.", "The formation energy is relative to fcc Rh, grey Sn and diamond Ge.", "Our list of phases has no other structure of this formula, so none was compared.", "r²SCAN puts grey tin, the reference for Sn, about 0.1 eV per atom too far below white tin, the metal (against the real difference in Mehl et al., arXiv:2010.07168). So a metal's formation energy can be about 0.1 eV too high for each Sn atom, as our fit to measured intermetallics also finds, with a wide scatter. That changes its energy above the hull only where elemental Sn is a competing phase."], "values": {"formation_energy_eV_per_atom": -0.272, "energy_above_hull_meV_per_atom": 89, "cohesive_energy_eV_per_atom": 5.23, "band_gap_eV": 0.0, "states_at_fermi_level_per_eV_per_atom": 0.85, "unenhanced_sommerfeld_coefficient_mJ_per_K2_per_mol_of_atoms": 2.01, "density_g_per_cm3": 11.15, "volume_Å3_per_atom": 14.72, "magnetic_order": "none", "formation_energy_with_spin_orbit_eV_per_atom": -0.269, "band_gap_with_spin_orbit_eV": 0.0, "states_at_fermi_level_with_spin_orbit_per_eV_per_atom": 0.86, "dimensions_of_bonding": 3, "is_polar": false, "nearest_neighbours_Å": {"Rh–Ge": 2.5, "Rh–Rh": 2.65, "Rh–Sn": 2.7}, "neighbours": {"Rh1": "2 Ge at 2.61 Å, 7 Rh (1 at 2.65, 2 at 2.69 and 4 at 2.85 Å) and 2 Sn at 2.84 Å", "Rh2": "8 Rh (2 at 2.68, 2 at 2.69 and 4 at 2.74 Å), 2 Sn at 2.70 Å and 2 Ge at 2.84 Å [cuboctahedron]", "Rh3": "3 Ge (2 at 2.50 and 1 at 2.58 Å), 8 Rh at 2.68 to 2.94 Å and 1 Sn at 2.74 Å", "Sn": "12 Rh (4 at 2.70, 4 at 2.74 and 4 at 2.84 Å) [cuboctahedron]", "Ge": "10 Rh at 2.50 to 2.84 Å"}, "shortest_distances_of_other_pairs_Å": {"Sn–Ge": 3.81}, "lowest_mixture_of_other_formulas": [{"formula": "Rh2Ge", "space_group": "Pnma", "share_of_atoms": 0.545, "formation_energy_eV_per_atom": -0.468, "structure_is_from": "the Materials Project"}, {"formula": "Rh3Sn", "space_group": "I4/mmm", "share_of_atoms": 0.364, "formation_energy_eV_per_atom": -0.289, "structure_is_from": "our own calculations"}, {"formula": "Rh", "share_of_atoms": 0.091}], "energy_above_that_mixture_meV_per_atom": 89}, "structure": {"cell": {"a": 4.02, "b": 6.647, "c": 12.116}, "sites": [["Rh", "4g", 0, 0.3008, 0], ["Rh", "4i", 0, 0, 0.1485], ["Rh", "8l", 0, 0.221, 0.3334], ["Sn", "2b", 0, 0.5, 0.5], ["Ge", "4j", 0.5, 0, 0.3144]], "relaxed_in": "r²SCAN", "before_relaxation": {"source": "a calculated one from the Alexandria database", "space_group": "Immm", "cell": {"a": 4.057, "b": 6.724, "c": 12.214}, "sites": [["Rh", "4g", 0, 0.3023, 0], ["Rh", "4i", 0, 0, 0.1482], ["Rh", "8l", 0, 0.2195, 0.3343], ["Sn", "2b", 0, 0.5, 0.5], ["Ge", "4j", 0.5, 0, 0.3131]]}}, "notes_on_the_results": {"notes": ["No lower state came from starting with parallel or opposed spins."]}, "run_times": {"relaxation_and_ground_state": ["The learned potential PET-MAD, first guess at the structure, which DFT may not use (11 atoms): 14 s on 4 vCPUs (Intel Xeon).", "r²SCAN single point, 10 runs (11 atoms): from 10 s (192 k-points, light settings) to 35 s (192 k-points, spin-polarised, light settings) on 4 vCPUs (Intel Xeon), summing to 3.6 min.", "r²SCAN single point, 7 runs (spin-polarised, light settings): from 7 s (11 atoms, 192 k-points) to 19 s (22 atoms, 96 k-points) on 16 vCPUs, summing to 85 s.", "r²SCAN relaxation (11 atoms, 243 k-points, 6 steps): 6 s on 16 vCPUs (AMD EPYC).", "r²SCAN single point with band energies (11 atoms, 300 k-points, bands at 233 k-points): 17 s on 16 vCPUs (Intel Xeon).", "r²SCAN single point with density of states (11 atoms, 135 k-points, 1,080-point k-mesh for the density of states): 5 s on 16 vCPUs (AMD EPYC).", "r²SCAN+SOC single point with density of states (11 atoms, 135 k-points, 1,080-point k-mesh for the density of states): 38 s on 16 vCPUs (Intel Xeon).", "Together these used 56 vCPU-minutes."]}}